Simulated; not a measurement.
{"formula": "NiIr3", "space_group": "P-6m2", "property": "electric field gradients and quadrupole couplings", "method": {"name": "r²SCAN", "program": "our DFT code", "known_error": "These runs use our DFT code's usual PAW data, as the ground state did."}, "notes": ["The gradients are for atoms at rest. Vzz is the tensor's principal value of largest size. A coupling is the size of eQVzz/h, for the isotope's tabulated quadrupole moment Q (Stone, IAEA, INDC(NDS)-0833, 2021). A site's number counts its element's sites in the structure's order.", "Spin–orbit coupling is left out, which can move the gradients at and beside Ir. In our tests it moved some heavy elements' by next to nothing, and Bi's in Bi₂Se₃ by over half.", "The gradients are those of the magnetic state, whose order, uneven filling of the orbitals or slight distortion can give a site a gradient or an asymmetry that the structure's symmetry forbids. Where it makes a site's atoms differ, the largest is given. An NQR line leaves out the hyperfine field of that order, which would split it.", "The remaining notes are on the crystal's structure and ground state.", "r²SCAN can give a metal moments that are too large, or that the real one lacks, and can choose the wrong order."], "caution": "Some of these results are doubtful; see the notes after them.", "values": {"sites": {"Ni": {"Vzz_1e21_V_per_m2": 0.75, "asymmetry": 0.0, "isotope": "61Ni", "quadrupole_coupling_size_MHz": 2.96, "highest_NQR_line_MHz": 1.48}, "Ir1": {"Vzz_1e21_V_per_m2": 2.79, "asymmetry": 0.0, "Vzz_axis": "along c", "isotope": "191Ir", "quadrupole_coupling_size_MHz": 55.1, "highest_NQR_line_MHz": 27.6}, "Ir2": {"Vzz_1e21_V_per_m2": 2.6, "asymmetry": 0.0, "Vzz_axis": "along c", "isotope": "191Ir", "quadrupole_coupling_size_MHz": 51.4, "highest_NQR_line_MHz": 25.7}}}, "structure": {"cell": {"a": 2.705, "c": 8.523}, "sites": [["Ni", "1a", 0, 0, 0], ["Ir", "1b", 0, 0, 0.5], ["Ir", "2h", "1/3", "2/3", 0.24]], "relaxed_in": "r²SCAN", "starting_structure": "a calculated one from the Alexandria database"}, "ground_state": {"method": "r²SCAN", "program": "our DFT code", "energy_above_hull_meV_per_atom": 86, "magnetic_order": "antiferromagnetic"}, "notes_on_the_results": {"notes": ["At Ir1, a coarser mesh of k-points changes the gradient by 15%.", "By Löwdin's projections in our DFT code, Ir1's d orbitals hold 7.86 electrons, and dxy + dx²−y² − (dxz + dyz)/2 − dz² is +0.04, with z along the axis of Vzz; Ir2's d orbitals hold 7.91 electrons, and dxy + dx²−y² − (dxz + dyz)/2 − dz² is −0.08, with z along the axis of Vzz. These counts move charge from anions to cations, so they compare only between sites with like neighbours, and to about 0.03 electron. A positive imbalance makes Vzz more positive, but uneven p orbitals, which aren't counted, often outweigh it.", "The gradient at Ir1 and Ir2 is less sure than the known error says.", "The gradient at Ni is less sure than the known error says. In our repeats of gradients over 0.3 × 10²¹ V/m² that passed our other checks, our DFT code's and VASP's sizes differed by over a quarter at 17 of 48 sites of Ni, against 4% of the sites of most other elements.", "At Ni, a coarser mesh of k-points may change the gradient by up to a quarter, or by 0.04 × 10²¹ V/m² where it is small.", "The remaining notes are on the crystal's structure and ground state.", "Another structure of this formula, one from the Materials Project in space group I4/mmm, lies 67 meV per atom below the crystal."]}, "run_times": {"this_property": ["Our DFT code, r²SCAN single point with electric field gradients, 3 runs (8 atoms, 4,500 k-points, spin-polarised): 58 s to 2.5 min each on 16 vCPUs (Intel Xeon), summing to 5.4 min.", "Our DFT code, r²SCAN search for the lowest filling of the orbitals with electric field gradients (8 atoms, 4,500 k-points, spin-polarised): 5.2 min on 16 vCPUs (Intel Xeon).", "Our DFT code, r²SCAN single point with electric field gradients on a coarser k-mesh as a check (8 atoms, 2,116 k-points, spin-polarised): 2.8 min on 4 vCPUs (Intel Xeon).", "Our DFT code, r²SCAN single point (8 atoms, 972 k-points, spin-polarised): 2.5 min on 4 vCPUs (Intel Xeon).", "Together these used 3.2 vCPU-hours."]}}